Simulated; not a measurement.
{"formula": "Na3PaV2Te6", "space_group": "C2/m", "property": "magnetic ground state among collinear orders", "method": {"name": "r²SCAN+rVV10", "program": "dft", "known_error": "On compounds of Ce, Yb and the actinides in our tests, it told rightly whether a magnet has a net moment or is an antiferromagnet in 29 of 41, and gave moments to 30 of 43 that have no magnetic order. Its competing phases and elements may have used any of our builds. Put on one zero, their energies agreed within 0.13 meV per atom in nine of ten, but about one magnetic run in fifty ended in another state."}, "notes": ["The moments are spins alone, and a site's is that within a sphere whose radius is about 0.4 of its atom's shortest bond.", "A label such as Te1 counts that element's sites, in the structure's order.", "The values with spin–orbit coupling rest on a further run, with no atom moved and the spins started along c. All the others leave it out.", "Few compounds of Pa have been made, so a missing competing phase is likelier than usual.", "A partly filled 5f shell has several states in r²SCAN, and a calculation can end in one that is up to 0.1 eV per atom above the lowest, with another gap and another ranking of the magnetic orders.", "The moments on protactinium are the spins alone, without the orbital moment, which opposes the spin and is usually as large or larger. The real moments on protactinium, and their order, may be quite different, or they may vanish.", "With moments on an open 5f shell, the gap in r²SCAN+rVV10 was typically one to two thirds of HSE06's in our tests, both without spin–orbit coupling, which may narrow them."], "caution": "Some of these results are doubtful; see the notes after them.", "structure": {"cell": {"a": 7.199, "b": 12.452, "c": 7.867, "beta": 107.81}, "sites": [["Na", "2a", 0, 0, 0], ["Na", "4g", 0, 0.3397, 0], ["Pa", "2d", 0, 0.5, 0.5], ["V", "4h", 0, 0.1673, 0.5], ["Te", "4i", 0.2227, 0, 0.7197], ["Te", "8j", 0.2491, 0.325, 0.7216]], "relaxed_in": "r²SCAN+rVV10", "starting_structure": "a calculated one from the Alexandria database"}, "values": {"magnetic_order": "ferromagnetic", "kind_of_order_is_decided_in_this_method": false, "net_moment_μB_per_formula_unit": 6.0, "magnetisation_T": 0.21, "site_moments_μB": {"Pa": 0.5, "V": 2.55, "Te1": -0.05, "Te2": -0.05}, "with_spin_orbit": {"sizes_of_spin_moments_μB": {"Pa": 0.4, "V": 2.56}, "net_spin_moment_μB_per_formula_unit": 5.97}, "without_it_on_the_same_k_points": {"sizes_of_spin_moments_μB": {"Pa": 0.5, "V": 2.55}, "net_spin_moment_μB_per_formula_unit": 6.0}, "list_of_orders": [{"order": "spins opposed in none of the Pa–V pairs at 4.14 Å, none of the V–V pairs at 4.15 Å and all at 7.86 Å", "energy_meV_per_magnetic_atom": -0.1}, {"order": "parallel spins", "energy_meV_per_magnetic_atom": 0}, {"order": "spins opposed in all of the Pa–V pairs at 4.14 Å, all of the V–V pairs at 4.15 Å and none at 7.86 Å (0.2 μB on Pa)", "energy_meV_per_magnetic_atom": 9.0}]}, "ground_state": {"method": "r²SCAN+rVV10", "program": "dft", "energy_above_hull_meV_per_atom": 0}, "notes_on_the_results": {"notes": ["By their coarse meshes of k-points, the list's energies can be several meV off.", "The magnetic order is undecided, since the lowest states are too close to rank with confidence. One of them has opposed spins and no net moment, and the values are for another.", "No state is clearly lower than this one, of those found from 18 collinear starts. The list's distances and energies, per Pa or V atom, are from rougher runs with fewer k-points, on the structure relaxed from parallel spins. With the full k-points, and relaxed only where that promised a gain, the best other state lies 0.1 meV per Pa or V atom lower. That is so slight that parallel spins are shown by convention. The gap depends on the order: in r²SCAN+rVV10 and on the same k-points, another state, with opposed spins and no net moment, has a gap that is 0.06 eV wider. The list leaves out further states, from +9.3 up."]}}